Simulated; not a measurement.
{"formula": "TiTa2O6", "space_group": "P4_2/mnm", "property": "Bader charges", "method": {"name": "r²SCAN+U (U = 1.4 eV on Ti), with Bader's analysis of the density", "program": "our DFT code", "known_error": "In our tests on over 100 crystals, our DFT code's and VASP's mean charges of an element differed by 0.01 e in the median, and by about 0.3 e at most, in perchlorates, where our DFT code's match a calculation with all the electrons."}, "notes": ["A Bader charge is not an oxidation state: in a salt it's usually smaller, and in an alloy it also counts how the atoms share the space.", "Our own script averages the atoms' charges, and gives any maximum of the density on a bond between two like atoms of a non-metal or metalloid to those atoms.", "The values leave out spin–orbit coupling.", "The remaining notes are on the crystal's structure and ground state.", "r²SCAN+U can choose the wrong magnetic order, or give one to a crystal that really has none.", "A U can give moments to a compound with one d electron that really has none, as it does the metal SrVO₃, and VO₂, whose ions really pair."], "structure": {"cell": {"a": 4.814, "c": 9.144}, "sites": [["Ti", "2a", 0, 0, 0], ["Ta", "4e", 0, 0, 0.3292], ["O", "4f", 0.3139, 0.3139, 0], ["O", "8j", 0.2924, 0.2924, 0.3227]], "relaxed_in": "r²SCAN+U (U = 1.4 eV on Ti)", "starting_structure": "a calculated one from the Alexandria database"}, "values": {"mean_charges_e": {"Ti": 1.81, "Ta": 3.0, "O": -1.3}, "mean_basin_volumes_Å3": {"Ti": 9.5, "Ta": 9.1, "O": 13.0}}, "ground_state": {"method": "r²SCAN+U", "program": "our DFT code", "energy_above_hull_meV_per_atom": 18, "magnetic_order": "antiferromagnetic"}, "run_times": {"this_property": ["Our DFT code, r²SCAN+U single point with Bader charges (36 atoms, 96 k-points, spin-polarised): 53 s on 16 vCPUs (AMD EPYC)."]}}